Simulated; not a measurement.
{"formula": "TiSnO4", "space_group": "I4_1md", "property": "point defect", "of": {"defect": "interstitial O"}, "method": {"name": "r²SCAN supercell at one k-point, searched from several starting structures in PBEsol, corrected for its size, and set against HSE06's band edges", "program": "VASP 6.6.1, with our DFT code for the band edges and the permittivity, and pydefect 0.10.1 for the correction", "known_error": "This sort of defect wasn't checked systematically, but donors' levels deeper than 0.1 eV were 0.4 eV from measured ones on average, and anion vacancies' 0.6 eV; formation energies were 0.5 eV off for Schottky and Frenkel pairs, nearly all in halides, and a like calculation of neutral oxygen vacancies was 0.8 eV off."}, "notes": ["Charges from 0 to −2 were calculated, in a supercell of 96 atoms whose images lie 11.2 Å apart. There, at one mean-value k-point, away from Γ, VASP relaxed nine defect structures with PBEsol, and then, with r²SCAN, the best at each charge that the defect held. A relaxation stops, often at its first step in the second functional, once it is predicted to gain under 4 meV more in the first or 8 meV in the second, and that gain is counted. One that runs out of steps may have up to 50 meV left. The size correction (after Kumagai and Oba) uses a static permittivity of 26 to 137 by axis.", "O₂ is taken as no richer than at 1000 K and 1 bar, and all else is at 0 K.", "Each charge's spin was chosen at a k-point that splits degenerate levels, and in PBEsol unless another came close there, so a higher one may be the true one. Only its likeliest places were calculated, so a lower one may have been missed. Only the nearest neighbours are listed, so longer bonds may be left out. In such a compound of Ti, HSE06's gap may be too wide as well as too narrow, and the levels' depths err with it. The edges' error also passes into the formation energies of charged states, and of those with a shallow or localised carrier.", "The remaining notes are on the crystal's structure and ground state.", "The gap in r²SCAN is typically 20 to 30% too narrow, by our tests."], "values": {"host_band_gap_eV": 3.44, "stable_charges": [0, -2], "further_charges_may_be_stable": true, "transition_levels": [{"charges": "0/-2", "above_valence_band_eV": 2.3, "below_conduction_band_eV": 1.13}], "formation_energy_with_fermi_level_at_valence_band_top_eV": {"0": 3.2, "-1": 5.75, "-2": 7.81}, "formation_energy_with_fermi_level_in_mid_gap_eV": 3.2, "growth_for_these_energies": {"favours_the_defect": "most", "chemical_potentials_from_elements_at_0_K_eV": {"O": -1.1}, "in_equilibrium_with": ["the phases into which the crystal would decompose, in its place", "O₂ gas at 1000 K and 1 bar"]}, "opposite_growth": {"chemical_potentials_from_elements_at_0_K_eV": {"O": -2.8}, "in_equilibrium_with": ["the phases into which the crystal would decompose, in its place", "elemental Sn", "solid SnO₂ from the Materials Project"], "adds_to_formation_energy_eV": 1.7}, "capture_of_a_carrier": {"charge_before": -2, "captures": "hole", "zero_phonon_line_eV": 2.06, "relaxation_energy_eV": 1.27, "mean_phonon_energy_meV": 46, "huang_rhys_factor": 27.7, "classical_barrier_to_nonradiative_capture_eV": 0.12, "emission_peak_if_radiative_eV": 0.79, "emission_width_at_300_K_eV": 0.67}}, "structure": {"cell": {"a": 6.618, "c": 6.177}, "sites": [["Ti", "4a", 0, 0, 0], ["Sn", "4a", 0, 0, 0.4978], ["O", "8b", 0, 0.1932, 0.7589], ["O", "8b", 0, 0.1965, 0.2363]], "relaxed_in": "r²SCAN", "starting_structure": "a calculated one from the Alexandria database"}, "ground_state": {"method": "r²SCAN", "program": "our DFT code", "energy_above_hull_meV_per_atom": 49, "magnetic_order": "none"}, "notes_on_the_results": {"notes": ["Aligned by the mean electrostatic potential, HSE06's valence-band top lies 0.75 eV below r²SCAN's, and its conduction-band bottom 0.50 eV above r²SCAN's, whose gap is 2.18 eV with the supercell's settings. These values leave out spin–orbit coupling, which hardly changes the ground state's gap. Unless it is said below, a deep level stays put while those edges move, so its depth changes by that edge's shift.", "The level (0/−2) takes more than one electron at once (negative U), and there the charge −1 lies 0.24 eV higher.", "At a charge of −2, it has 2 Ti at 1.92 to 1.96 Å, 2 O at 2.20 to 2.27 Å and 1 Sn at 2.31 Å, and one O atom has moved 0.9 Å away from it. At a charge of 0, it has 1 O at 1.48 Å.", "These energies put the crystal 49 meV per atom above its competing phases of other formulas, so it is taken as level with them, which narrows the chemical potentials' range or fixes them. From its element at 0 K, whatever else that would form, it costs 1.10 eV less.", "At a charge of −2 the defect can capture a hole from the valence-band top, which frees 2.06 eV. The atoms then move, by 3.3 amu^½ Å in mass-weighted distance, and give 1.27 eV to phonons, so the emission peaks at 0.79 eV. Of that relaxation, 0.31 eV is the correction for the cell's size, mostly for the ions' polarisation beyond it. The motion and its forces are only those within the cell. By the forces that set off that motion, the phonons' mean energy is 46 meV, and so the Huang–Rhys factor is 28. That makes the band 0.57 eV wide at half its height in the cold, and 0.67 eV at 300 K. The two states' parabolas cross 0.12 eV up, which is the classical barrier to capture without light. Any error in HSE06's gap passes into these energies. This capture is at the level (−1/−2), 2.06 eV above the valence-band top and 1.38 eV below the conduction-band bottom. That isn't among the levels above, since the state at a charge of −1 misses being stable by 0.24 eV where it comes nearest. In that state, with one unpaired electron and 85% of the atoms' spin on two O, it has 2 O at 1.92 to 2.30 Å and 2 Ti at 1.93 to 1.99 Å, and one O atom has moved 0.8 Å away from it. Stiff modes rule the phonons' mean energy, so the Huang–Rhys factor is a lower bound. The hole is taken from its band's edge, though by this method it first traps itself in this crystal, by 0.21 eV, which would lower the zero-phonon line by as much. In our tests in GaN, this method's emission peaks were 0.15 to 0.9 eV too low.", "No run was made at a positive charge, since the search stops where PBEsol shows no level of the defect's own for more holes, so such a state isn't ruled out.", "The remaining notes are on the crystal's structure and ground state.", "Another structure of this formula, one from the Materials Project in space group Cmmm, lies 24 meV per atom below the crystal."]}, "run_times": {"this_property": ["Our DFT code, r²SCAN single point (12 atoms, 4×4×4 k-mesh): 8 s on 4 vCPUs (AMD EPYC).", "Our DFT code, HSE06 single point (12 atoms, 4×4×4 k-mesh): 14 s on 16 vCPUs (AMD EPYC).", "Our DFT code, r²SCAN single point with band energies (12 atoms, 5×5×5 k-mesh, bands at 4 k-points): 9 s on 4 vCPUs (AMD EPYC).", "Our DFT code, r²SCAN DFPT Γ-point phonons, permittivity and Born charges with their ground state (12 atoms, 5×5×5 k-mesh, further k-points of its own for the field's response): 26 s on 16 vCPUs (AMD EPYC).", "Our DFT code, r²SCAN DFPT Γ-point phonons with their ground state (12 atoms, 8×8×8 k-mesh): 53 s on 16 vCPUs (AMD EPYC).", "pydefect, finite-size charge corrections, 15 runs: 2 to 6 s each on 4 vCPUs, summing to 46 s.", "Its runs, timed or not, include those on the perfect crystal, and any on an element, but not those behind its hull of competing phases."]}}